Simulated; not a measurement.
{"formula": "Sr3SnO", "space_group": "Pm-3m", "property": "surface energy and work function", "of": {"face": "(1 1 1)", "termination": "half a plane of O, with Sr3Sn at 1.48 Å beneath it as cut"}, "method": {"name": "r²SCAN+rVV10 on a slab", "program": "dft", "known_error": "In our r²SCAN tests, work functions were 0.2 eV too low on average and up to 0.7 (37 faces of 16 crystals), and five elements' mean surface energies within 21% of measurement; compounds' are untested."}, "notes": ["The surface stress is rough: in our test on one face of a metal, it went from 0.8 to 1.9 N/m with the mesh and the thickness.", "The cut leaves half of one plane on each side, and a face that ends in a whole plane can have very different values.", "The cut breaks 13.2 Sr–Sn (3.62 Å) and 6.6 Sr–O (2.56 Å) bonds per nm², for the two new faces together.", "The slab is bare and stoichiometric. A learned potential (PET-OMat) chose its cut and starting positions, from which r²SCAN+rVV10 relaxed it. A reconstruction may have been missed, and no other thickness was tried.", "The values leave out spin–orbit coupling."], "caution": "Some of these results are doubtful; see the notes after them.", "values": {"surface_energy_J_per_m2": 1.08, "work_function_eV": null, "tensile_surface_stress_averaged_over_directions_N_per_m": -0.4, "outer_atoms_move_out_from_slab_middle_A": {"O": -0.41}}, "structure": {"cell": {"a": 5.122}, "sites": [["Sr", "3c", 0, 0.5, 0.5], ["Sn", "1a", 0, 0, 0], ["O", "1b", 0.5, 0.5, 0.5]], "relaxed_in": "r²SCAN+rVV10", "starting_structure": "a calculated one from the Materials Project", "slab": {"atoms": 50, "thickness_A": 14.8, "surface_cell": {"a": 7.24, "b": 12.55, "gamma": 90.0}}}, "ground_state": {"method": "r²SCAN+rVV10", "program": "dft", "energy_above_hull_meV_per_atom": 0, "magnetic_order": "none"}, "notes_on_the_results": {"notes": ["The crystal has next to no gap, but the slab has one of 0.32 eV, and its Fermi level is taken at the middle of that. So its levels are unreliable, and aren't given as values.", "Another cut of this face gives 1.19 J/m², as the mean of its two sides.", "The remaining notes are on the crystal's structure and ground state.", "The ground state's bands, in r²SCAN+rVV10, touch or overlap only slightly, and that functional can close a real gap."]}, "run_times": {"this_property": ["The learned potential PET-OMat, first guess at the structure, which DFT may not use (5 atoms): 10 s on 4 vCPUs (AMD EPYC).", "The learned potential PET-OMat, screening and relaxations of candidate slabs, 3 runs (at most 112 atoms): from 39 s (1 face) to 72 s (7 faces) on 16 vCPUs, summing to 2.6 min.", "r²SCAN+rVV10 relaxation in a fixed cell, 5 runs (cell with vacuum): from 97 s (25 atoms, 25 k-points, 5 steps) to 7.4 min (30 atoms, 32 k-points, 6 steps) on 16 vCPUs (AMD EPYC), summing to 19 min.", "r²SCAN+rVV10 single point, 7 runs: from 13 s (10 atoms, 858 k-points) to 2.6 min (30 atoms, 66 k-points, cell with vacuum) on 16 vCPUs, summing to 9.5 min.", "r²SCAN+rVV10 single point, 3 runs (5 atoms): from 22 s (1,573 k-points) to 67 s (1,584 k-points) on 4 vCPUs, summing to 2.1 min.", "r²SCAN+rVV10 single point with band energies (50 atoms, 40 k-points, bands at 14 k-points, cell with vacuum): 4.4 min on 16 vCPUs (AMD EPYC).", "Together these used 9.5 vCPU-hours.", "These runs were for 5 cuts of its faces together."]}}